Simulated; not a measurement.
{"material": "amorphous Ti₄₃La₃₁Ta₂₁Nb₅ oxide", "family": "optical oxide films and glasses", "design": {"base": "Ti", "second": "Nb", "second_percent": 5, "third": "Ta", "third_percent": 21, "fourth": "La", "fourth_percent": 31}, "nominal_atomic_percent": {"La": 10.42, "Nb": 1.68, "O": 66.39, "Ta": 7.06, "Ti": 14.45}, "method": "One cell of this glass, which learned potentials quenched from the melt and DFT then relaxed. One cell's values scatter about the glass's. Springs kept the hot anions from pairing. So fast a quench leaves more disorder than a real glass has, and the composition may really crystallise or unmix. VASP then calculated the cells in r²SCAN+rVV10 at one k-point, without spin. A cell counts as relaxed if no force is over 0.15 eV/Å. A learned potential proposes how the ions follow a strain or a field, and directions in which it slides are pinned. That can leave one cell's modulus a fifth too high. The moduli are Voigt's averages, an upper bound. Neighbours are counted within 1.32 times the cation's usual distance to its three nearest anions, and their means are over the cations. The mean bond length averages each kind of bond's median. The formation energy is from the elements' crystals and molecules, whose runs had their own cutoff and k-meshes, with no correction. The electrons' responses are plain r²SCAN's. The spectrum is of independent electrons on a finer mesh, with the empty bands raised by HSE06's shift. Tauc's line is fitted where α is 30,000 to 200,000 per cm, and no gap is given where it ends well below the cells' lowest transitions. The index is at 633 nm, from ε∞ in a finite field, with that spectrum's dispersion.", "check_against_measurements": {"summary": "Against measurements on dense films and bulk glasses of oxides and oxynitrides, this method's mean error, and its root-mean-square error in a change, were: density 1% low and 5% (45 cases); Young's modulus 18% low and 21% (29 cases); index 1% high and 3% (34 cases); dielectric constant κ 3% low and 37% (76 cases); Tauc gap 13% low and 23% (31 cases, and 1 with no value). Over amorphous materials of all sorts, they were 1% high and 2% for 50 bond lengths, and 1% high and 13% for 53 coordination numbers. No formation energy or thermal conductivity was compared.", "properties": {"density": {"bar": "met", "least_change_taken_as_resolved": "12%"}, "Young's modulus": {"bar": "missed, with an error in a change of 21% (23% among films), against a bar of 11% and 64% for predicting no change", "least_change_taken_as_resolved": "26%"}, "refractive index": {"bar": "missed, with an error in a change of 4.1% among films, against a bar of 3.5% and 19% for predicting no change", "least_change_taken_as_resolved": "7%"}, "dielectric constant κ": {"bar": "missed, with an error in a change of 37% (45% among films), against a bar of 15% and 90% for predicting no change", "least_change_taken_as_resolved": "57%"}, "Tauc gap": {"bar": "missed, with an error in a change of 23%, against a bar of 9% and 39% for predicting no change", "least_change_taken_as_resolved": "26%"}, "mean bond length": {"bar": "missed, with an error in a change of 2.7% among films, against a bar of 2% and 22% for predicting no change", "least_change_taken_as_resolved": "4%"}, "mean coordination number": {"bar": "missed, with an error in a change of 13% (15% among films), against a bar of 10% and 69% for predicting no change", "least_change_taken_as_resolved": "17%"}}}, "known_limit": "In the comparison with measurements, five of nine films with much La or Zr had a calculated κ of 1.6 to 1.8 times the measured one, though two of LaLuO₃ had a third too little. So a rise in κ that comes from adding either may not be real.", "atoms_in_the_cell": {"La": 10, "Nb": 2, "O": 68, "Ta": 8, "Ti": 14}, "density_g_per_cm3": 5.725, "youngs_modulus_gpa": 84.648, "mean_coordination": 6.294, "mean_bond_length_angstrom": 2.15, "formation_energy_ev_per_atom": -3.377, "static_dielectric_constant": 21.623, "refractive_index": 2.161, "tauc_gap_ev": 4.402, "bulk_modulus_gpa": 87.901, "shear_modulus_gpa": 31.597, "electronic_dielectric_constant": 4.471, "hse06_gap_between_levels_at_gamma_ev": 4.328, "failures": [], "structure_from_the_learned_potential": {"cubic_cell_side_angstrom": 11.167, "positions_angstrom": {"La": [[1.889, 6.523, 5.978], [3.338, 3.65, 0.774], [0.849, 0.486, 1.875], [6.018, 4.32, 6.189], [8.886, 6.133, 0.601], [8.977, 1.706, 7.972], [1.332, 8.545, 10.853], [7.855, 1.775, 0.821], [9.963, 3.418, 4.445], [4.064, 0.922, 6.555]], "Nb": [[0.505, 11.025, 5.181], [8.488, 6.858, 5.578]], "O": [[6.345, 3.623, 1.163], [3.437, 8.46, 7.126], [8.64, 6.603, 9.168], [7.031, 6.202, 2.238], [2.477, 1.809, 8.407], [8.765, 0.387, 9.998], [10.577, 10.251, 3.298], [9.047, 8.494, 7.036], [3.641, 7.99, 10.03], [10.101, 10.936, 6.261], [4.462, 6.003, 1.612], [8.081, 5.238, 4.775], [4.462, 2.058, 10.412], [6.884, 6.568, 6.731], [1.059, 4.0, 1.224], [11.078, 10.418, 0.193], [5.303, 8.19, 0.818], [2.79, 4.377, 3.069], [2.455, 6.141, 0.072], [0.345, 5.211, 4.157], [4.31, 6.181, 6.308], [6.3, 6.506, 10.48], [11.157, 6.717, 9.871], [6.484, 4.862, 8.496], [0.166, 6.355, 1.419], [7.704, 2.319, 3.281], [10.231, 1.873, 1.015], [10.854, 2.228, 9.268], [5.349, 7.507, 4.314], [5.706, 8.225, 8.236], [1.649, 4.664, 7.25], [10.174, 9.047, 9.348], [10.156, 4.406, 10.841], [8.377, 10.608, 1.385], [1.356, 4.048, 9.789], [7.373, 2.641, 9.78], [7.591, 9.028, 10.601], [2.664, 11.061, 3.417], [4.5, 4.771, 10.234], [1.788, 0.439, 6.267], [1.726, 1.73, 11.034], [4.035, 2.0, 2.521], [5.519, 4.367, 3.871], [10.865, 2.804, 6.784], [0.201, 1.407, 4.112], [7.117, 8.634, 5.53], [5.64, 2.047, 5.159], [8.835, 4.346, 2.228], [2.298, 10.168, 9.429], [2.264, 7.051, 3.502], [7.005, 8.803, 2.598], [3.235, 11.075, 0.662], [5.24, 2.69, 7.832], [9.564, 8.396, 1.236], [0.754, 7.749, 7.545], [5.795, 11.131, 0.931], [4.368, 9.301, 2.931], [8.18, 2.52, 5.844], [5.762, 0.152, 3.588], [7.413, 0.106, 6.789], [9.881, 6.177, 6.637], [4.486, 10.992, 8.763], [1.329, 9.255, 4.849], [4.925, 9.758, 5.659], [3.395, 3.09, 5.547], [1.592, 9.163, 1.894], [8.04, 10.598, 4.291], [9.227, 7.897, 4.124]], "Ta": [[5.682, 3.352, 9.479], [10.257, 7.466, 8.217], [4.246, 0.099, 2.308], [3.041, 0.713, 9.981], [9.335, 10.002, 10.763], [9.092, 9.313, 2.813], [5.229, 7.826, 6.334], [1.081, 3.122, 8.053]], "Ti": [[6.889, 6.666, 8.82], [3.988, 3.318, 3.936], [0.784, 5.438, 10.962], [4.454, 6.565, 11.007], [8.414, 10.032, 6.095], [7.06, 4.307, 2.644], [1.29, 5.572, 2.725], [6.598, 9.523, 0.843], [11.149, 2.871, 11.002], [5.551, 7.208, 2.468], [7.214, 1.357, 4.729], [2.432, 8.932, 3.386], [6.0, 9.576, 4.179], [3.943, 9.179, 8.691]]}}, "structure_relaxed_by_dft": {"cubic_cell_side_angstrom": 11.151, "positions_angstrom": {"La": [[1.881, 6.544, 5.996], [3.365, 3.655, 0.786], [0.897, 0.51, 1.873], [6.063, 4.302, 6.162], [8.879, 6.138, 0.57], [8.938, 1.723, 7.971], [1.328, 8.558, 10.8], [7.88, 1.822, 0.842], [9.964, 3.363, 4.465], [4.081, 0.906, 6.558]], "Nb": [[0.53, 10.99, 5.161], [8.501, 6.855, 5.564]], "O": [[6.218, 3.577, 1.176], [3.447, 8.445, 7.087], [8.639, 6.585, 9.166], [7.013, 6.189, 2.212], [2.489, 1.803, 8.39], [8.763, 0.428, 9.993], [10.59, 10.258, 3.291], [9.023, 8.484, 7.042], [3.631, 7.989, 9.994], [10.088, 10.915, 6.226], [4.45, 5.988, 1.601], [8.099, 5.244, 4.744], [4.47, 2.057, 10.388], [6.896, 6.566, 6.71], [1.066, 3.994, 1.219], [11.071, 10.424, 0.208], [5.283, 8.178, 0.807], [2.78, 4.351, 3.078], [2.452, 6.16, 0.076], [0.31, 5.17, 4.15], [4.314, 6.154, 6.276], [6.303, 6.502, 10.479], [11.117, 6.728, 9.898], [6.467, 4.882, 8.479], [0.145, 6.316, 1.432], [7.685, 2.298, 3.293], [10.249, 1.893, 1.051], [10.837, 2.262, 9.247], [5.368, 7.501, 4.304], [5.705, 8.207, 8.222], [1.608, 4.677, 7.246], [10.145, 9.057, 9.337], [10.149, 4.406, 10.824], [8.363, 10.622, 1.387], [1.372, 4.047, 9.778], [7.395, 2.704, 9.793], [7.577, 9.039, 10.57], [2.651, 10.981, 3.447], [4.499, 4.776, 10.21], [1.805, 0.395, 6.272], [1.736, 1.744, 11.016], [3.951, 1.962, 2.533], [5.482, 4.358, 3.87], [10.837, 2.777, 6.756], [0.243, 1.412, 4.11], [7.127, 8.615, 5.514], [5.599, 2.066, 5.122], [8.735, 4.254, 2.107], [2.299, 10.174, 9.371], [2.256, 7.008, 3.532], [7.004, 8.786, 2.583], [3.215, 11.038, 0.66], [5.279, 2.671, 7.802], [9.55, 8.407, 1.218], [0.785, 7.763, 7.604], [5.768, 11.115, 0.948], [4.368, 9.263, 2.918], [8.122, 2.549, 5.857], [5.743, 0.15, 3.597], [7.399, 0.118, 6.76], [9.902, 6.186, 6.639], [4.511, 10.974, 8.769], [1.301, 9.196, 4.852], [4.952, 9.751, 5.658], [3.317, 3.024, 5.551], [1.592, 9.107, 1.885], [8.027, 10.576, 4.268], [9.229, 7.906, 4.118]], "Ta": [[5.682, 3.364, 9.46], [10.244, 7.461, 8.22], [4.24, 0.072, 2.311], [3.052, 0.72, 9.975], [9.328, 10.015, 10.761], [9.09, 9.33, 2.809], [5.234, 7.794, 6.323], [1.08, 3.107, 8.034]], "Ti": [[6.883, 6.676, 8.82], [3.954, 3.282, 3.96], [0.786, 5.434, 10.941], [4.432, 6.568, 10.984], [8.411, 10.019, 6.089], [6.99, 4.312, 2.607], [1.272, 5.551, 2.733], [6.582, 9.507, 0.832], [11.151, 2.881, 11.002], [5.528, 7.202, 2.458], [7.18, 1.349, 4.728], [2.418, 8.886, 3.383], [6.008, 9.547, 4.175], [3.934, 9.18, 8.661]]}}, "run_times": ["melt and quench on the learned potential PET-MAD-S 1.6 (with VASP's single points, to correct its pressure), 6 runs (98 to 104 atoms): 4,881 to 13,290 s each on 4 vCPUs (Intel Xeon).", "r²SCAN+rVV10 relaxation in VASP, 6 runs (98 to 104 atoms): 1,000 to 2,922 s each on 16 vCPUs (AMD EPYC, Intel Xeon).", "r²SCAN response to a field in VASP, 4 runs (98 to 104 atoms): 3,378 to 5,122 s each on 16 vCPUs (AMD EPYC).", "r²SCAN+rVV10 force constants in VASP, 4 runs (98 to 104 atoms): 697 to 1,717 s each on 16 vCPUs (AMD EPYC, Intel Xeon).", "r²SCAN+rVV10 elastic constants in VASP, with no result: 1,606 s on 16 vCPUs (Intel Xeon).", "HSE06 levels in VASP, 4 runs (98 to 104 atoms): 271 to 594 s each on 16 vCPUs (AMD EPYC, Intel Xeon).", "r²SCAN optical spectrum in VASP, 4 runs (98 to 104 atoms): 1,117 to 1,932 s each on 16 vCPUs (AMD EPYC).", "r²SCAN response to a field in VASP (again, by damped steps, as the Born charges had missed their sum rule) (98 atoms): 1,943 s on 16 vCPUs (Intel Xeon).", "r²SCAN+rVV10 elastic constants in VASP, 5 runs (98 to 104 atoms): 1,268 to 4,589 s each on 16 vCPUs (AMD EPYC, Intel Xeon)."]}